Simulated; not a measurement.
{"formula": "K4NaCu3F12", "space_group": "Im-3m", "property": "orbital make-up of the electronic states", "method": {"name": "r²SCAN, with Löwdin's projections of the states", "program": "our DFT code", "known_error": "In our tests on 61 crystals, our DFT code and VASP agreed within 0.05 eV on a centre and 1 point on a share nine times in ten, but another choice of orbitals often changes a share by 10 to 60% of itself, and typically moves a centre by 0.1 eV, or by 0.3 for an early metal's d and 0.7 for a metal's p."}, "notes": ["Our DFT code projects the states on free atoms' orbitals, made orthogonal by Löwdin's method, and our own script averages over energy, so counts and shares are approximate.", "A shell's centre is the mean energy of the middle 80% of its filled states, over all its element's atoms, and its marks are the means around their 10% and 90% points. Its count includes its share of the bonds, so a formally empty shell has one too.", "What a shell has below the lowest energy that is counted, as in the 2s bands of N, O and F, is left out, so its count can be short.", "Energies are from the valence-band top, and states are counted down to −12 eV, or −17 for K 3p. A shell may have gaps between its marks, so its centre is a mean and needn't be a level. Weight in a distant band can pull a mark far out, and the centre too.", "The shares of the highest filled and the lowest empty state are means over any states that are degenerate with them. Those within 0.3 eV can differ, since a flatter band nearby can outweigh that state.", "The rest of the states lies in shells that aren't named, such as most elements' outer s, or in no orbital, as between the atoms. Most metals' empty p shells aren't projected on, so their neighbours' counts and shares take in part of that weight.", "The remaining notes are on the crystal's structure and ground state.", "r²SCAN can choose the wrong magnetic order, or give one to a crystal that really has none."], "caution": "The crystal's structure or ground state is in some doubt; see the notes after the results.", "values": {"filled_shells": {"K 3p": {"electrons_per_atom": 6.0, "centre_eV": -11.66, "lower_mark_eV": -11.7, "upper_mark_eV": -11.6}, "Cu 3d": {"electrons_per_atom": 9.0, "centre_eV": -2.98, "lower_mark_eV": -5.6, "upper_mark_eV": -1.2}, "F 2p": {"electrons_per_atom": 5.7, "centre_eV": -3.68, "lower_mark_eV": -5.6, "upper_mark_eV": -2.1}}, "shares_within_0.3_eV_of_the_valence_band_top_percent": {"Cu 3d": 73, "F 2p": 24, "the rest": 3}, "shares_within_0.3_eV_of_the_conduction_band_bottom_percent": {"Cu 3d": 66, "F 2p": 32, "the rest": 2}, "shares_of_the_highest_filled_state_percent": {"Cu 3d": 70, "F 2p": 28, "the rest": 3}, "shares_of_the_lowest_empty_state_percent": {"Cu 3d": 67, "F 2p": 31, "the rest": 3}}, "structure": {"cell": {"a": 8.104}, "sites": [["K", "8c", 0.25, 0.25, 0.25], ["Na", "2a", 0, 0, 0], ["Cu", "6b", 0, 0.5, 0.5], ["F", "12d", 0.25, 0, 0.5], ["F", "12e", 0.2707, 0, 0]], "relaxed_in": "r²SCAN", "starting_structure": "a calculated one from the Alexandria database"}, "ground_state": {"method": "r²SCAN", "program": "our DFT code", "energy_above_hull_meV_per_atom": 0, "magnetic_order": "antiferromagnetic"}, "notes_on_the_results": {"notes": ["The highest energy at which K 3p holds most of the states is −11.53 eV, and the next band begins 4.70 eV above that.", "The remaining notes are on the crystal's structure and ground state.", "In its magnetic order, a distortion strains the crystal by up to 1.0% and shifts atoms by up to 0.07 Å, which is averaged out in the structure that is given.", "Without a U, the gap in r²SCAN of a compound with moments on an open d shell can be several times too narrow."]}, "run_times": {"this_property": ["Our DFT code, r²SCAN single point with density of states (40 atoms, 4×4×4 k-mesh, 7×7×7 k-mesh for the density of states, spin-polarised): 51 s on 16 vCPUs (AMD EPYC)."]}}